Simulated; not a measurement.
{"formula": "CuGaSe2", "space_group": "I-42d", "property": "the electronic and static permittivities, Born charges and optical vibrations at Γ", "method": {"name": "the dielectric response, starting from the crystal as relaxed in r²SCAN0", "program": "our DFT code", "as_run": ["Our DFT code calculated the response to a field and the vibrations at Γ by perturbation theory in r²SCAN0, for the relaxed crystal. The force constants come from a coarser k-mesh than usual, and are corrected by the change that r²SCAN shows between the two."], "in_general": "Perturbation theory gives the electronic permittivity and, except in most magnets, the Born charges. Where it can't take the ground state's functional, another stands in. Harmonic vibrations give the ions' part. Against measurements, r²SCAN's electronic permittivity was typically 5% off (HSE06's 2%), at worst 31% high or 66% low, and the top frequency 3%. Across 120 crystals, r²SCAN's static permittivity was typically 4% off below 20, and 21% above. Our DFT code gives the electrons' response and force constants. A repeat uses VASP. Our own scripts take slopes where runs give only forces or Berry phases, impose symmetry and sum rules, find the modes, and apply Gonze and Lee's formulas."}, "notes": ["Our DFT code calculated the response to a field and the vibrations at Γ by perturbation theory in r²SCAN0, for the relaxed crystal. The force constants come from a coarser k-mesh than usual, and are corrected by the change that r²SCAN shows between the two."], "caution": "Some of these results are doubtful; see the notes after them.", "structure": {"cell": {"a": 5.613, "c": 11.03}, "sites": [["Cu", "4a", 0, 0, 0], ["Ga", "4b", 0, 0, 0.5], ["Se", "8d", 0.2526, 0.25, 0.125]], "relaxed_in": "r²SCAN0", "starting_structure": "a measured one from the Crystallography Open Database"}, "values": {"electronic_permittivity": null, "static_permittivity": null, "refractive_index": null, "birefringence": null, "lowest_optical_vibration_at_Γ_in_cm⁻¹": null, "highest_vibration_at_Γ_without_the_longitudinal_shift_in_cm⁻¹": null, "highest_vibration_at_Γ_with_the_longitudinal_shift_in_cm⁻¹": null}, "notes_on_the_results": {"notes": ["This tool's values are printed only as calculated, and are too unsure to count as results. The response to a field didn't converge with the k-points of our usual mesh, nor with those of a finer one.", "Electronic permittivity ε∞, with the ions held: 6.84 in the plane of a and b and 6.86 along c, with a mean of 6.84. Well below the gap and above the vibrations, the mean gives a refractive index of 2.616, and the birefringence is 0.005, with the higher index for a field along c.", "Born charges in e, as means over directions: Cu +0.91, Ga +2.69, Se −1.80 (principal values −2.50, −1.58 and −1.32).", "Static permittivity, with the ions free and the cell held: 8.88 in the plane of a and b and 9.55 along c, with a mean of 9.11. Of the 2.26 that the ions add to the mean, 0.69 comes from the vibration at 250 cm⁻¹ (kinetic energy 53% Se and 47% Ga), 0.45 from that at 253 cm⁻¹ (60% Se and 40% Ga) and 0.37 from that at 187 cm⁻¹ (59% Se and 34% Cu). The lowest vibration that adds 0.1 or more is at 153 cm⁻¹ (64% Cu, 19% Se and 17% Ga), and adds 0.13. The polar vibrations' mean frequency, weighted by what each adds and taken over inverse squares, is 219 cm⁻¹. That leaves out those under 153 cm⁻¹, which together add only 0.07.", "Optical vibrations at Γ, without the longitudinal shift, in cm⁻¹: 66* (×2), 86*, 92, 102* (×2), 153* (×2), 178, 178, 187*, 188* (×2), 189, 215, 250* (×2), 253*, 253* (×2), 256. Those marked * are infrared-active. The lowest one's kinetic energy is 56% Cu and 36% Se, and the highest one's 57% Ga and 43% Se. With the field that a long polar wave brings, the highest frequency in any direction is 280 cm⁻¹, and that vibration's kinetic energy is 52% Se and 48% Ga."], "on_the_method": {"caveats": ["This tool's values are printed only as calculated, and are too unsure to count as results."]}}, "run_times": {"this_calculation": ["Our DFT code, r²SCAN0 DFPT Γ-point phonons with their ground state (8 atoms, 32 k-points): 10 min on 16 vCPUs (Intel Xeon).", "Our DFT code, r²SCAN DFPT Γ-point phonons with their ground state (8 atoms, 32 k-points): 4.2 min on 4 vCPUs (Intel Xeon).", "Our DFT code, r²SCAN DFPT Γ-point phonons with their ground state (8 atoms, 245 k-points): 11 min on 16 vCPUs (Intel Xeon).", "Our DFT code, r²SCAN0 single point (8 atoms, 75 k-points): 3.1 min on 16 vCPUs (Intel Xeon).", "Our DFT code, r²SCAN0 DFPT permittivity and Born charges with their ground state, 2 runs (8 atoms): 4.4 min (75 k-points) and 11 min (6×6×6 k-mesh) on 32 vCPUs (AMD EPYC).", "Our DFT code, r²SCAN DFPT permittivity and Born charges with their ground state (8 atoms, 75 k-points): 3.5 min on 4 vCPUs (Intel Xeon).", "Our DFT code, r²SCAN DFPT permittivity and Born charges with their ground state, 3 runs (8 atoms): from 1.8 min (6×6×6 k-mesh) to 7.3 min (864 k-points, 1,728-point k-mesh for the field's response in a reduced basis) on 16 vCPUs (AMD EPYC), summing to 14 min.", "Together these used 19 vCPU-hours."]}}